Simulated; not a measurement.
{"material": "amorphous Ta₀.₈Tb₀.₂O₂.₃ on 4H-SiC", "family": "amorphous insulators on GaN and silicon carbide", "design": {"channel": "4H-SiC", "host": "Ta", "guest": "Tb", "share": 0.2, "nitrogen": 0}, "what": "one cell of amorphous Ta₀.₈Tb₀.₂O₂.₃", "formula": "Ta24Tb6O69", "method": "Quenched from the melt with the learned potential PET-MAD, which also gave the vibrations, and relaxed with its cell in r²SCAN (our DFT code). The gap with vibrations is from one snapshot, so its difference from the gap at rest is noisy. A gap is at Γ. It passes over one filled level for every 20 anions, and up to as many empty ones that are spread over fewer than ten atoms. The optical permittivity is from r²SCAN in VASP.", "check_against_measurements": {"summary": "Barriers for holes were compared with 18 photoemission values from three groups, mostly of simple oxides on GaN. A change of insulator within one group's values was 0.63 eV off, against 1.03 eV for predicting no change, but among the metal oxides alone it was hardly better than predicting no change. Barriers for electrons failed the same check (1.6 eV off, no better than no change), and oxynitrides, the interface's own dipole and the other properties are unchecked.", "properties": {"barrier for holes": {"bar": "missed, with an error in a change of 0.63 eV, where 0.5 was allowed and predicting no change gives 1.03", "least_change_taken_as_resolved": "0.65 eV"}}, "failed": {"barrier for electrons": "an error in a change of 1.63 eV, against a bar of 0.50 and 1.60 for predicting no change"}}, "known_limit": "Against 12 measured cases on GaN and SiC, ten of this method's conduction edges were within about 0.8 eV, as often high as low. MgO's was about 3 eV too low, and that of an oxide of Al and Ti 1.5 eV too high. So a change in the barrier for electrons between insulators was no better than predicting none. Where our DFT code holds a lanthanide's 4f shell in the core, it uses pslibrary's PAW files with an added f projector. That projector was set by agreement with VASP, so a repeat in VASP isn't wholly independent.", "caveats": ["The learned potential treated Tb as Y. DFT has Tb with its 4f shell in the core, so the edges leave out any 4f levels.", "By our own rule, a cell is partly crystallised if its cations' strongest Bragg peak is over half a perfect crystal's. Glassy ones have 0.15 to 0.4 of it, and some lie between.", "The hybrid's gaps of these glasses can miss those of real films by about 2 eV either way. Silica's is 9.9 eV against a measured 8.9 (Afanas'ev and Stesmans, 2000), and MgO's barriers on GaN are 2.3 eV for holes and 0.1 for electrons, against a measured 1.2 and 2.8 (Supardan and colleagues, 2019)."], "quench_ps": 13.8, "partly_crystallised": false, "density_g_cm3": 6.842, "optical_permittivity_zz": 3.667, "gap_ev": {"r2scan": 4.152, "hse06": 5.223, "dielectric_dependent_pbe0": 6.204, "dielectric_dependent_pbe0_with_vibrations": 5.902}, "cations": {"Ta": {"anions_around": 5.458, "median_bond_angstrom": 1.949}, "Tb": {"anions_around": 6.333, "median_bond_angstrom": 2.294}}, "largest_force_left_ev_angstrom": 0.029, "structure_from_learned_potential": {"lattice_angstrom": [[11.537, 0.0, 0.0], [0.0, 11.537, 0.0], [0.0, 0.0, 11.537]], "sites_fractional": [["Ta", 0.5678, 0.8996, 0.8775], ["O", 0.0892, 0.8385, 0.3955], ["O", 0.3869, 0.2894, 0.1099], ["O", 0.4833, 0.6101, 0.0242], ["Ta", 0.0378, 0.9274, 0.5213], ["Ta", 0.823, 0.9894, 0.3044], ["Tb", 0.4284, 0.7328, 0.5942], ["Ta", 0.6263, 0.6375, 0.7958], ["O", 0.1732, 0.4603, 0.4052], ["O", 0.7323, 0.2213, 0.9797], ["O", 0.7425, 0.182, 0.5568], ["Ta", 0.9839, 0.5634, 0.825], ["O", 0.4732, 0.8324, 0.0165], ["O", 0.3399, 0.4244, 0.9411], ["O", 0.5977, 0.3589, 0.4577], ["Tb", 0.9357, 0.2146, 0.5457], ["Ta", 0.5602, 0.5114, 0.3909], ["O", 0.6832, 0.4998, 0.8623], ["Ta", 0.3255, 0.0566, 0.5005], ["O", 0.2955, 0.4414, 0.6393], ["O", 0.3424, 0.2277, 0.4859], ["O", 0.7244, 0.6664, 0.6682], ["O", 0.9236, 0.0423, 0.4229], ["O", 0.3504, 0.0267, 0.333], ["O", 0.9123, 0.4209, 0.9218], ["Ta", 0.2781, 0.5558, 0.3285], ["O", 0.2807, 0.7138, 0.7147], ["O", 0.6652, 0.9623, 0.3306], ["Tb", 0.2753, 0.8346, 0.338], ["Ta", 0.9668, 0.0571, 0.7975], ["Ta", 0.0442, 0.3006, 0.8848], ["O", 0.4304, 0.2083, 0.9039], ["O", 0.9837, 0.0502, 0.635], ["O", 0.3655, 0.8947, 0.5144], ["Ta", 0.1528, 0.7925, 0.7869], ["Ta", 0.8246, 0.7415, 0.0357], ["O", 0.6662, 0.7564, 0.9138], ["Ta", 0.3262, 0.9366, 0.0305], ["O", 0.191, 0.2307, 0.8437], ["O", 0.8156, 0.3484, 0.1421], ["Ta", 0.4315, 0.4611, 0.0693], ["O", 0.9055, 0.8333, 0.5656], ["O", 0.5609, 0.6212, 0.4996], ["O", 0.5936, 0.0252, 0.762], ["O", 0.7661, 0.5642, 0.0678], ["O", 0.0163, 0.6963, 0.7091], ["Ta", 0.7523, 0.4225, 0.0045], ["O", 0.4557, 0.0274, 0.1263], ["O", 0.5271, 0.2378, 0.6745], ["O", 0.1824, 0.6717, 0.2672], ["O", 0.9051, 0.521, 0.6902], ["O", 0.8464, 0.9016, 0.0147], ["Tb", 0.9946, 0.6933, 0.2966], ["O", 0.3435, 0.0768, 0.6692], ["O", 0.5169, 0.0831, 0.464], ["Ta", 0.8503, 0.4183, 0.285], ["Ta", 0.5936, 0.2152, 0.5281], ["O", 0.5769, 0.1649, 0.251], ["O", 0.2444, 0.855, 0.9102], ["O", 0.4016, 0.4519, 0.397], ["O", 0.8761, 0.8476, 0.2815], ["O", 0.2575, 0.8696, 0.1521], ["O", 0.105, 0.4391, 0.8144], ["O", 0.5872, 0.3907, 0.0601], ["O", 0.4819, 0.5858, 0.7485], ["O", 0.1676, 0.043, 0.4821], ["Ta", 0.2722, 0.2451, 0.9939], ["O", 0.8775, 0.6662, 0.8942], ["Ta", 0.5345, 0.7291, 0.1458], ["Ta", 0.5119, 0.0238, 0.2847], ["O", 0.5175, 0.5917, 0.2451], ["Ta", 0.46, 0.1176, 0.771], ["O", 0.1125, 0.2875, 0.559], ["Ta", 0.8054, 0.0718, 0.9989], ["O", 0.4218, 0.9838, 0.8784], ["O", 0.6471, 0.0105, 0.9874], ["O", 0.2536, 0.0881, 0.0279], ["Tb", 0.2897, 0.5377, 0.7951], ["O", 0.8161, 0.0255, 0.827], ["O", 0.9672, 0.232, 0.7539], ["Tb", 0.5549, 0.1904, 0.0647], ["O", 0.8297, 0.0778, 0.1658], ["O", 0.8919, 0.3084, 0.3906], ["O", 0.9054, 0.6225, 0.4616], ["O", 0.6875, 0.7629, 0.1451], ["O", 0.9644, 0.1412, 0.9524], ["O", 0.1372, 0.87, 0.6353], ["O", 0.9727, 0.5095, 0.2575], ["Ta", 0.8803, 0.6734, 0.6058], ["O", 0.4749, 0.8329, 0.2565], ["O", 0.3175, 0.5011, 0.1763], ["Ta", 0.2452, 0.356, 0.5162], ["O", 0.9536, 0.7094, 0.1136], ["O", 0.1299, 0.6473, 0.8749], ["O", 0.0455, 0.9216, 0.8331], ["O", 0.1279, 0.3094, 0.0364], ["O", 0.7177, 0.5038, 0.3318], ["O", 0.3378, 0.6739, 0.4274], ["O", 0.5387, 0.8014, 0.7476]]}, "structure_after_r2scan": {"lattice_angstrom": [[11.361, -0.143, -0.03], [-0.143, 11.478, 0.053], [-0.03, 0.053, 11.915]], "sites_fractional": [["Ta", 0.5684, 0.8971, 0.8833], ["O", 0.0926, 0.837, 0.4006], ["O", 0.3807, 0.2782, 0.0992], ["O", 0.4817, 0.6049, 0.0511], ["Ta", 0.0416, 0.9283, 0.5213], ["Ta", 0.8309, 0.9925, 0.2985], ["Tb", 0.4315, 0.7384, 0.5937], ["Ta", 0.6283, 0.6396, 0.7986], ["O", 0.1829, 0.4687, 0.3981], ["O", 0.738, 0.2163, 0.9779], ["O", 0.7441, 0.1873, 0.5665], ["Ta", 0.9812, 0.5644, 0.8231], ["O", 0.4721, 0.8285, 0.024], ["O", 0.3304, 0.4253, 0.9407], ["O", 0.6056, 0.3721, 0.4764], ["Tb", 0.9378, 0.2132, 0.5331], ["Ta", 0.5603, 0.5177, 0.402], ["O", 0.6853, 0.5011, 0.8636], ["Ta", 0.3344, 0.0629, 0.5014], ["O", 0.2894, 0.4558, 0.6338], ["O", 0.3533, 0.235, 0.5031], ["O", 0.7252, 0.6726, 0.6736], ["O", 0.9314, 0.045, 0.4168], ["O", 0.3511, 0.0377, 0.3357], ["O", 0.9101, 0.4175, 0.9163], ["Ta", 0.2941, 0.5633, 0.3231], ["O", 0.2844, 0.7211, 0.716], ["O", 0.67, 0.9766, 0.3256], ["Tb", 0.2789, 0.841, 0.3404], ["Ta", 0.9607, 0.0546, 0.7869], ["Ta", 0.0411, 0.299, 0.875], ["O", 0.425, 0.2066, 0.898], ["O", 0.9757, 0.0469, 0.6286], ["O", 0.376, 0.901, 0.5109], ["Ta", 0.1546, 0.7956, 0.7845], ["Ta", 0.8253, 0.7331, 0.0401], ["O", 0.6649, 0.7517, 0.9195], ["Ta", 0.3231, 0.9305, 0.0331], ["O", 0.1895, 0.232, 0.8349], ["O", 0.8111, 0.3461, 0.1375], ["Ta", 0.4246, 0.4491, 0.0665], ["O", 0.9062, 0.8317, 0.5615], ["O", 0.5696, 0.6277, 0.5072], ["O", 0.5944, 0.0228, 0.7694], ["O", 0.7661, 0.5574, 0.0662], ["O", 0.0129, 0.7013, 0.7119], ["Ta", 0.7515, 0.4169, 0.9991], ["O", 0.4504, 0.0273, 0.1271], ["O", 0.531, 0.235, 0.6822], ["O", 0.1911, 0.6721, 0.2645], ["O", 0.9015, 0.5221, 0.6911], ["O", 0.8468, 0.8952, 0.0181], ["Tb", 0.9961, 0.6899, 0.3026], ["O", 0.3478, 0.0654, 0.6682], ["O", 0.5237, 0.0954, 0.4588], ["Ta", 0.836, 0.4133, 0.2787], ["Ta", 0.5947, 0.2232, 0.5377], ["O", 0.5774, 0.1732, 0.2385], ["O", 0.2426, 0.8483, 0.914], ["O", 0.4028, 0.4501, 0.4115], ["O", 0.8761, 0.8469, 0.2851], ["O", 0.2535, 0.8702, 0.1553], ["O", 0.1011, 0.4409, 0.8087], ["O", 0.5828, 0.3846, 0.0468], ["O", 0.4815, 0.5835, 0.7554], ["O", 0.173, 0.0478, 0.4845], ["Ta", 0.2671, 0.2356, 0.9834], ["O", 0.8832, 0.6649, 0.9024], ["Ta", 0.5291, 0.7323, 0.1559], ["Ta", 0.5119, 0.0323, 0.2814], ["O", 0.4903, 0.6111, 0.2731], ["Ta", 0.4594, 0.1128, 0.7724], ["O", 0.1144, 0.2965, 0.5428], ["Ta", 0.8133, 0.0655, 0.9977], ["O", 0.4231, 0.982, 0.8861], ["O", 0.6487, 0.0065, 0.9904], ["O", 0.2447, 0.0787, 0.0177], ["Tb", 0.2877, 0.5393, 0.7932], ["O", 0.8141, 0.0095, 0.8306], ["O", 0.9643, 0.2283, 0.7469], ["Tb", 0.555, 0.183, 0.0557], ["O", 0.8424, 0.0737, 0.1582], ["O", 0.8679, 0.2988, 0.3812], ["O", 0.901, 0.6184, 0.4657], ["O", 0.6867, 0.7532, 0.1489], ["O", 0.9657, 0.1357, 0.9396], ["O", 0.139, 0.8721, 0.6337], ["O", 0.9646, 0.505, 0.2649], ["Ta", 0.8789, 0.672, 0.605], ["O", 0.4781, 0.847, 0.2587], ["O", 0.3226, 0.4813, 0.1837], ["Ta", 0.2544, 0.3683, 0.5112], ["O", 0.9524, 0.7066, 0.1235], ["O", 0.1308, 0.6473, 0.8688], ["O", 0.054, 0.9299, 0.8238], ["O", 0.121, 0.3, 0.0225], ["O", 0.703, 0.504, 0.3163], ["O", 0.3381, 0.68, 0.4332], ["O", 0.5398, 0.8002, 0.7556]]}, "run_times": ["r²SCAN and HSE06 on the channel's crystal in our DFT code (8 atoms): 8 s on 16 vCPUs (Intel Xeon).", "melt, quench and vibrations of the glass with PET-MAD, 6 runs (99 atoms): 1,181 to 1,871 s each on 4 vCPUs (AMD EPYC, Intel Xeon).", "r²SCAN relaxation of the glass in our DFT code, 6 runs (99 atoms): 230 to 489 s each on 16 vCPUs (AMD EPYC, Intel Xeon).", "levels of the glass in our DFT code, once with HSE06 and twice with dielectric-dependent PBE0, 6 runs (99 atoms): 215 to 563 s each on 16 vCPUs (AMD EPYC, Intel Xeon).", "melt and quench of the insulator on the channel with PET-MAD, 10 runs (279 atoms): 994 to 2,806 s each on 16 vCPUs (AMD EPYC).", "r²SCAN relaxation of the stack in our DFT code, 10 runs (375 atoms): 221 to 491 s each on 16 vCPUs (AMD EPYC, Intel Xeon)."]}